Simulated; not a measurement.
{"formula": "La3CoZn2", "space_group": "Pnma", "property": "magnetic ground state among collinear orders", "method": {"name": "r²SCAN", "program": "dft", "known_error": "On metals of V to Ni other than oxides and halides in our tests, it told rightly whether a magnet has a net moment or is an antiferromagnet in 82 of 96, made strong magnets' net moments 14% too large on average, and gave moments to 13 of 22 that have no magnetic order. Its competing phases and elements may have used any of our builds. Put on one zero, their energies agreed within 0.13 meV per atom in nine of ten, but about one magnetic run in fifty ended in another state."}, "notes": ["The moments are spins alone, and a site's is that within a sphere whose radius is about 0.4 of its atom's shortest bond.", "A label such as La1 counts that element's sites, in the structure's order.", "r²SCAN puts the magnetic metals Cr, Fe and Co too low in energy beside many of their compounds, so one that has been made can seem unstable, most of all where that element is among its competing phases."], "caution": "Some of these results are doubtful; see the notes after them.", "structure": {"cell": {"a": 12.824, "b": 3.847, "c": 12.646}, "sites": [["La", "4c", 0.0361, 0.25, 0.1312], ["La", "4c", 0.2363, 0.25, 0.7972], ["La", "4c", 0.3756, 0.25, 0.0511], ["Co", "4c", 0.1461, 0.25, 0.3881], ["Zn", "4c", 0.3117, 0.25, 0.4959], ["Zn", "4c", 0.4754, 0.25, 0.8221]], "relaxed_in": "r²SCAN", "starting_structure": "a calculated one from the Alexandria database"}, "values": {"magnetic_order": "ferromagnetic", "kind_of_order_is_decided_in_this_method": false, "net_moment_μB_per_formula_unit": 0.26, "magnetisation_T": 0.02, "site_moments_μB": {"La1": 0.04, "Co": 0.07}, "spin_polarisation_at_fermi_level_percent": -1, "list_of_orders": [{"order": "parallel spins", "energy_meV_per_magnetic_atom": 0}, {"order": "no moments", "energy_meV_per_magnetic_atom": 0.9}]}, "ground_state": {"method": "r²SCAN", "program": "dft", "energy_above_hull_meV_per_atom": 77}, "notes_on_the_results": {"notes": ["By their coarse meshes of k-points, the list's energies can be several meV off.", "The polarisation is averaged over about 0.1 eV, and is negative since it favours the minority spin.", "The magnetic order is undecided, since the lowest states are too close to rank with confidence. The values are for one of them. DFT often gives a metal weak moments that the real one lacks, so this one's may not be real.", "No state is clearly lower than this one, of those found from 11 collinear starts. The list's distances and energies, per magnetic atom, are from rougher runs with fewer k-points, on the structure relaxed from parallel spins. With the full k-points, and relaxed only where that promised a gain, the best other state lies 0.3 meV per magnetic atom higher. One rougher run, whose opposed spins are slight within the atomic spheres, ended level with parallel spins, and isn't counted among the other states. The atoms that count as magnetic here are 1/3 of the La and all of the Co."]}}